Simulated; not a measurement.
{"formula": "FeCo", "space_group": "Pm-3m", "property": "lattice thermal conductivity", "of": {"temperature_K": 300}, "method": {"name": "the phonons' Boltzmann equation with three-phonon, four-phonon and isotope scattering but none by electrons or spins, and wave-like tunnelling between branches, on forces from r²SCAN", "program": "The DFT code, phono3py 4.13 and FourPhonon 1.3, with our own scripts for the force constants", "known_error": "In our test on six metals, against the lattice's part in published calculations that have the electrons' scattering, three came within 15% and three were about 2 to 4 times too high, and four carbides and nitrides that we checked for their high values were 4 to 9 times too high."}, "notes": ["The conductivity is a mean over directions, for the perfect lattice as it is at 0 K, whether or not that survives to this temperature.", "The force constants were fitted to the forces in 72 randomly displaced supercells, without the long-range forces of Born charges, which need a gap.", "The forces are those of its ferromagnetic order at 0 K. Heat that the spins carry is left out, and so is their scattering of phonons.", "In r²SCAN the crystal has no gap, or one of under 0.1 eV. Heat that electrons carry, which is most of a good metal's, is left out, and so is their scattering of phonons. In our test, InAs, InSb and black phosphorus, whose calculated gaps are under 0.1 eV, came within 13% of their measured conductivities. Cu, TiC and θ-TaN came within 15% of the lattice's part in published calculations that have that scattering, but W was 4 times as high. Al was about 2 to 3.5 times as high as published even without it.", "The strongest bonds set the cubic forces' share, which says little of a loosely held atom.", "The carriers' medians are weighted by the heat that each mode carries, and that of the free path needn't be the product of the other two. These medians follow whichever modes still carry the heat, so more scattering can raise them.", "Branches are counted from the lowest at each wavevector.", "The phonons' mesh has 9,261 wavevectors, and a listed mode's share of the heat is that of all its equivalent wavevectors together. The modes nearest Γ also stand for the longer waves that the mesh misses, so their shares, and those of the lowest frequencies, depend on the mesh. The four-phonon rates are sampled at random, so the lifetime and share of a mode that is scattered mostly that way can be far off.", "The grains' walls are taken to scatter every phonon.", "The heat capacity and the diffusivity too are the vibrations' alone.", "The supercells' electrons are smeared by 0.2 eV, which weakens any anomaly that comes from the Fermi surface.", "Wavevectors q are in the reciprocal axes of the conventional cell.", "The remaining notes are on the crystal's structure and ground state.", "r²SCAN can give a metal moments that are too large, or that the real one lacks, and can choose the wrong order."], "caution": "Some of these results are doubtful; see the notes after them.", "structure": {"cell": {"a": 2.838}, "sites": [["Fe", "1a", 0, 0, 0], ["Co", "1b", 0.5, 0.5, 0.5]], "relaxed_in": "r²SCAN", "starting_structure": "a measured one from the Crystallography Open Database"}, "values": {"conductivity_W_per_m_K": 110, "isotopically_pure_conductivity_W_per_m_K": 110, "conductivity_in_100_nm_grains_W_per_m_K": 60, "lattice_thermal_diffusivity_mm2_per_s": 33, "isochoric_heat_capacity_MJ_per_m3_K": 3.26, "heat_carriers": {"median_free_path_nm": 66, "median_speed_km_per_s": 2.9, "median_lifetime_ps": 20, "percent_of_heat_capacity_that_carries_half_the_heat": 13}, "frequency_below_which_heat_is_carried_cm-1": {"50%": 190, "90%": 248}, "percent_of_heat_by_frequency_cm-1": {"0 to 50": 4, "50 to 100": 6, "100 to 150": 14, "150 to 200": 34, "200 to 250": 32, "250 to 300": 9}, "percent_of_heat_by_branch": {"1": 23, "2": 26, "3": 34, "4": 11, "5": 5, "6": 0}, "modes_that_carry_the_most_heat": [{"branch": 3, "at": "q = (1/21, 0, 0)", "equivalent_wavevectors": 6, "frequency_cm-1": 34, "speed_km_per_s": 6.0, "lifetime_ps": 200, "percent_of_heat": 1.4}, {"branch": 3, "at": "q = (1/21, 1/21, 0)", "equivalent_wavevectors": 12, "frequency_cm-1": 52, "speed_km_per_s": 6.5, "lifetime_ps": 60, "percent_of_heat": 0.9}, {"branch": 3, "at": "q = (4/21, 1/7, 1/21)", "equivalent_wavevectors": 48, "frequency_cm-1": 178, "speed_km_per_s": 5.3, "lifetime_ps": 27, "percent_of_heat": 0.9}, {"branch": 3, "at": "q = (4/21, 2/21, 1/21)", "equivalent_wavevectors": 48, "frequency_cm-1": 159, "speed_km_per_s": 5.6, "lifetime_ps": 22, "percent_of_heat": 0.9}, {"branch": 3, "at": "q = (1/7, 2/21, 1/21)", "equivalent_wavevectors": 48, "frequency_cm-1": 134, "speed_km_per_s": 6.0, "lifetime_ps": 16, "percent_of_heat": 0.8}, {"branch": 3, "at": "q = (4/21, 1/7, 2/21)", "equivalent_wavevectors": 48, "frequency_cm-1": 186, "speed_km_per_s": 5.0, "lifetime_ps": 24, "percent_of_heat": 0.7}, {"branch": 3, "at": "q = (5/21, 2/21, 1/21)", "equivalent_wavevectors": 48, "frequency_cm-1": 184, "speed_km_per_s": 5.1, "lifetime_ps": 22, "percent_of_heat": 0.7}, {"branch": 3, "at": "q = (5/21, 1/7, 1/21)", "equivalent_wavevectors": 48, "frequency_cm-1": 199, "speed_km_per_s": 4.8, "lifetime_ps": 22, "percent_of_heat": 0.6}], "heat_capacity_weighted_anharmonic_linewidth_percent_of_frequency": 0.19, "cubic_forces_at_classical_thermal_displacements_percent_of_harmonic": 11, "four_phonon_percent_of_heat_carrying_phonons_scattering": 21, "tunnelling_percent_of_conductivity": 0}, "ground_state": {"method": "r²SCAN", "program": "dft", "energy_above_hull_meV_per_atom": 0, "magnetic_order": "ferromagnetic"}, "notes_on_the_results": {"notes": ["Its phonons live so long that scattering by electrons, which is left out, may well dominate. So the conductivity may be several times too high, and fall too fast with temperature.", "The conductivity would be 50% higher without four-phonon scattering, and 20% lower in the relaxation-time approximation. The rise without four-phonon scattering is more than those collisions' share suggests, partly since it rests on modes with little other scattering, which are sampled coarsely.", "A separate calculation of its harmonic spectrum, by frozen waves, found no imaginary mode at its own wavevectors."]}, "run_times": {"this_property": ["Drawing of randomly displaced supercells: 1 s on 4 vCPUs (Intel Xeon).", "r²SCAN single point, 76 runs (spin-polarised): from 29 s (16 atoms, 72 k-points) to 4.1 min (32 atoms, 48 k-points) on 16 vCPUs, summing to 1.9 h.", "phono3py and FourPhonon, phonon Boltzmann transport with three-phonon scattering and randomly sampled four-phonon processes, after a fit of force constants to given forces (2 atoms, 9,261 three-phonon q-points): 3.0 min on 16 vCPUs (AMD EPYC).", "Together these used 32 vCPU-hours."]}}